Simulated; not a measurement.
{"formula": "RuIrO4", "space_group": "Cmmm", "property": "shifts of the vibrations at Γ with pressure", "method": {"name": "harmonic modes at Γ, from force constants by displacements in r²SCAN, in cells with 2% less and more volume, with the shape and atoms relaxed, in the same magnetic order", "program": "The DFT code, with our own scripts for the modes and their slopes", "known_error": "In our only test on a metal, Sb, the slope was nearly twice the measured one, while in 14 insulators without moments, half of 62 measured slopes, all under 10 cm⁻¹ per GPa, were met within 0.4."}, "notes": ["A Grüneisen parameter is −d ln ν/d ln V, and a slope is that times the frequency over the bulk modulus, both at zero pressure and 0 K.", "In our tests on 20 non-magnetic metals in r²SCAN, 1.5 times the k-points along each axis changed the highest line's Grüneisen parameter by 3% or less in 18, and by 10 and 14% in the other two.", "The magnetic order lowers the symmetry, and so splits some lines. Their means are given.", "In our tests, two codes' Grüneisen parameters differed by up to 0.15 for lines above 170 cm⁻¹, and mostly by up to 0.4 for those from 90 to 150, and none under 90 was compared.", "The k-points can move a metal's low modes far: in our tests a denser mesh raised one by half in one metal, and made a large imaginary one real in another.", "The values leave out spin–orbit coupling.", "The remaining notes are on the crystal's structure and ground state.", "Without a U, r²SCAN can turn an insulating oxide or halide with moments into a metal.", "The magnetic orders were compared without spin–orbit coupling, which is strong on Ru, and can change which is lowest.", "r²SCAN can give a metal moments that are too large, or that the real one lacks, and can choose the wrong order."], "caution": "Some of these results are doubtful; see the notes after them.", "values": {"highest_mode_slope_cm-1_per_GPa": 4.9, "highest_mode_gruneisen_parameter": 1.91, "least_gruneisen_parameter_of_modes_from_50_cm-1": -2.7, "modes": [{"frequency_cm-1": 187, "symmetry": "B1g", "allowed_in": "Raman", "gruneisen_parameter": -2.7, "slope_cm-1_per_GPa": -1.8, "kinetic_energy_and_motion": "O 100%"}, {"frequency_cm-1": 195, "symmetry": "B1u", "allowed_in": "infrared", "gruneisen_parameter": 1.26, "slope_cm-1_per_GPa": 0.9, "kinetic_energy_and_motion": "Ru 59%, Ir 37%"}, {"frequency_cm-1": 256, "symmetry": "B2u", "allowed_in": "infrared", "gruneisen_parameter": 1.81, "slope_cm-1_per_GPa": 1.7, "kinetic_energy_and_motion": "Ru 56%, Ir 39%"}, {"frequency_cm-1": 275, "symmetry": "B3u", "allowed_in": "infrared", "gruneisen_parameter": 1.4, "slope_cm-1_per_GPa": 1.4, "kinetic_energy_and_motion": "Ru 61%, Ir 36%"}, {"frequency_cm-1": 409, "symmetry": "B1g", "allowed_in": "Raman", "gruneisen_parameter": 0.27, "slope_cm-1_per_GPa": 0.4, "kinetic_energy_and_motion": "O 100%"}, {"frequency_cm-1": 420, "symmetry": "B3u", "allowed_in": "infrared", "gruneisen_parameter": 0.44, "slope_cm-1_per_GPa": 0.7, "kinetic_energy_and_motion": "O 90%"}, {"frequency_cm-1": 438, "symmetry": "B2u", "allowed_in": "infrared", "gruneisen_parameter": 0.8, "slope_cm-1_per_GPa": 1.2, "kinetic_energy_and_motion": "O 85%"}, {"frequency_cm-1": 518, "symmetry": "B2g", "allowed_in": "Raman", "gruneisen_parameter": 1.53, "slope_cm-1_per_GPa": 2.9, "kinetic_energy_and_motion": "O 100%; stretches Ru–O"}, {"frequency_cm-1": 561, "symmetry": "B3g", "allowed_in": "Raman", "gruneisen_parameter": 1.78, "slope_cm-1_per_GPa": 3.6, "kinetic_energy_and_motion": "O 100%; stretches Ir–O"}, {"frequency_cm-1": 642, "symmetry": "B1u", "allowed_in": "infrared", "gruneisen_parameter": 1.48, "slope_cm-1_per_GPa": 3.4, "kinetic_energy_and_motion": "O 81%; stretches Ru–O and Ir–O"}, {"frequency_cm-1": 675, "symmetry": "B1u", "allowed_in": "infrared", "gruneisen_parameter": 1.4, "slope_cm-1_per_GPa": 3.4, "kinetic_energy_and_motion": "O 96%; stretches Ir–O and Ru–O"}, {"frequency_cm-1": 700, "symmetry": "Ag", "allowed_in": "Raman", "gruneisen_parameter": 2.11, "slope_cm-1_per_GPa": 5.3, "kinetic_energy_and_motion": "O 100%; stretches Ir–O and Ru–O"}, {"frequency_cm-1": 701, "symmetry": "B2u", "allowed_in": "infrared", "gruneisen_parameter": 2.14, "slope_cm-1_per_GPa": 5.4, "kinetic_energy_and_motion": "O 92%; stretches Ru–O and Ir–O"}, {"frequency_cm-1": 709, "symmetry": "B3u", "allowed_in": "infrared", "gruneisen_parameter": 2.03, "slope_cm-1_per_GPa": 5.2, "kinetic_energy_and_motion": "O 90%; stretches Ir–O and Ru–O"}, {"frequency_cm-1": 713, "symmetry": "Ag", "allowed_in": "Raman", "gruneisen_parameter": 1.91, "slope_cm-1_per_GPa": 4.9, "kinetic_energy_and_motion": "O 100%; stretches Ir–O and Ru–O"}], "bulk_modulus_GPa": 279, "percent_change_of_axes_for_1_percent_of_volume": {"a": 0.4, "b": 0.42, "c": 0.18}}, "structure": {"cell": {"a": 6.348, "b": 6.344, "c": 3.137}, "sites": [["Ru", "2a", 0, 0, 0], ["Ir", "2c", 0.5, 0, 0.5], ["O", "4h", 0.1919, 0, 0.5], ["O", "4i", 0, 0.307, 0]], "relaxed_in": "r²SCAN", "starting_structure": "a calculated one from the Open Quantum Materials Database"}, "ground_state": {"method": "r²SCAN", "program": "dft", "energy_above_hull_meV_per_atom": 0, "magnetic_order": "antiferromagnetic"}, "notes_on_the_results": {"notes": ["If it's really a metal, free electrons largely hide the infrared lines.", "A separate calculation of its harmonic spectrum, by frozen waves, found no imaginary mode at its own wavevectors."]}, "run_times": {"this_property": ["r²SCAN relaxation in a fixed cell, 7 runs (12 atoms, 672 k-points, spin-polarised): from 23 s (2 steps) to 41 s (3 steps) on 16 vCPUs (AMD EPYC), summing to 3.8 min.", "r²SCAN finite-difference Γ-point phonons with their ground state, 3 runs (12 atoms, 672 k-points, spin-polarised): 19 to 23 min each on 16 vCPUs (AMD EPYC), summing to 62 min.", "Together these used 17 vCPU-hours."]}}